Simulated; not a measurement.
{"formula": "Ta3SiN4", "space_group": "Pm-3m", "property": "dilute substitutional solute", "of": {"solute": "Cu"}, "method": {"name": "r²SCAN supercell, relaxed in a fixed cell and corrected for its strain", "program": "dft", "known_error": "In pure non-magnetic metals, plain r²SCAN missed 22 measured heats of solution by 0.13 eV on average and up to 0.5, 32 changes of volume by 0.6 Å³ and up to 3.8, with transition metals' the worst, and 18 bindings with a vacancy by 0.07 eV and up to 0.2, and all three heats at saturation were 0.3 to 0.7 eV too high; no compound was checked."}, "notes": ["One atom of Cu took the place of one of Si or Ta or N in a supercell of 72 atoms that repeats every 9.8 Å, and the atoms were relaxed in the fixed cell. Each of four unlike sites was calculated.", "No site between the atoms was calculated. Each relaxation kept its starting symmetry, so a lower form with less would have been missed. Zero-point motion and the entropy of vibrations are left out.", "An element's sites are numbered in the order in which the structure lists them.", "The values leave out spin–orbit coupling."], "structure": {"cell": {"a": 4.391}, "sites": [["Ta", "3c", 0, 0.5, 0.5], ["Si", "1a", 0, 0, 0], ["N", "1b", 0.5, 0.5, 0.5], ["N", "3d", 0.5, 0, 0]], "relaxed_in": "r²SCAN", "starting_structure": "an ordered model of a disordered alloy, made by putting other elements into a structure from the Materials Project or the Crystallography Open Database and relaxing it with the learned potential PET-OMat"}, "values": {"heat_of_solution_from_its_element_eV": null, "heat_of_solution_at_saturation_eV": null, "change_of_volume_Å3_per_solute_atom": null, "strongest_binding_with_a_neighbouring_vacancy_that_is_not_rare_at_that_chemical_potential_eV": null}, "ground_state": {"method": "r²SCAN", "program": "dft", "energy_above_hull_meV_per_atom": 782, "magnetic_order": "none"}, "notes_on_the_results": {"notes": ["With the Cu on Si, a check fails. The crystal itself has a lower form, into which the defect lets it relax. With the atom put back, the supercell of 72 atoms relaxes to 308 meV per atom under the crystal, or 22.16 eV in all. There N has moved furthest, by 0.64 Å, and to within 0.1 Å the space group is R-3. The electrons or holes that it frees crowd the bands of so small a supercell, which can make its energy far too high. With the Cu on Ta, a check fails. The crystal itself has a lower form, into which the defect lets it relax. With the atom put back, the supercell of 72 atoms relaxes to 291 meV per atom under the crystal, or 20.96 eV in all. There N has moved furthest, by 0.77 Å, and to within 0.1 Å the space group is P-1. With a vacancy of Si at 4.39 Å, a check fails. Of the 8 atoms over 5.4 Å away, it moves 1 by more than the 0.5 Å that is allowed. The largest such move is Ta's 0.50 Å, so the supercell may be too small for it, or the crystal unstable. The crystal itself has a lower form, into which the defect lets it relax. With the atom put back, the supercell of 72 atoms relaxes to 332 meV per atom under the crystal, or 23.94 eV in all. There N has moved furthest, by 0.81 Å, and to within 0.1 Å the space group is P1. The electrons or holes that it frees crowd the bands of so small a supercell, which can make its energy far too high. The crystal itself has a lower form, into which the defect lets it relax. With the atom put back, the supercell of 72 atoms relaxes to 320 meV per atom under the crystal, or 23.03 eV in all. There N has moved furthest, by 0.55 Å, and to within 0.1 Å the space group is R-3. So the numbers below are only as calculated, and none counts as a value.", "Its heat of solution on Si is −1.15 eV, counted from fcc Cu (space group Fm-3m), so dissolving it gives off heat. That is for the growth of the host that favours the solute most, with a chemical potential, counted from the element at 0 K, of −0.44 eV for Si, in equilibrium with solid Si₃N₄ from the Materials Project and solid TaN from the Materials Project. It would be −0.30 eV on Ta, 2.98 eV on N1 and 3.94 eV on N2, in the growth that favours each. At saturation the heat on Si is −1.02 eV, with chemical potentials, counted from the elements at 0 K, of −0.13 eV for Cu and −0.44 eV for Si, in equilibrium with solid Si₃N₄ from the Materials Project, solid TaN from the Materials Project and solid Ta₅Cu₄Si₄ (structure by analogy). That heat depends on how stable solid Ta₅Cu₄Si₄ really is, for which only a predicted structure was used. With little or no cost even then, it may dissolve far beyond the dilute limit, or form a compound that isn't listed. The host lies 782 meV per atom above its competing phases, which set the chemical potentials. Its own atoms' are on average that much higher, and one element's may be several times that, which would shift the heats.", "Relaxing moves the nearest atoms: 6 N by 0.53 Å outwards on average. By the cell's stress and the host's bulk modulus, each atom of Cu would swell the crystal by 0.8 Å³, or 8% of a mean atom's volume. The Cu has next to no moment.", "Its binding energy with a vacancy of Si at 4.39 Å is −2.66 eV, so they repel. There the Cu, which is on Si, moves 0.01 Å away from the empty site. With other neighbours it is −1.11 eV for N2 at 2.20 Å. Each is counted from the solute and the vacancy in cells of their own, with every cell corrected for its strain. A lone vacancy takes −4.05 eV on Si and −2.10 eV on N2, in the growth for which the heat of solution is given. A kind that takes over 0.3 eV more than the cheapest is rare, and its binding doesn't count.", "With the Cu on N1, a check fails. The crystal itself has a lower form, into which the defect lets it relax. With the atom put back, the supercell of 72 atoms relaxes to 245 meV per atom under the crystal, or 17.65 eV in all. There N has moved furthest, by 0.74 Å, and to within 0.1 Å the space group is R-3. The electrons or holes that it frees crowd the bands of so small a supercell, which can make its energy far too high. With the Cu on N2, a check fails. Of the 18 atoms over 5.4 Å away, it moves 2 by more than the 0.5 Å that is allowed. The largest such move is N's 0.63 Å, so the supercell may be too small for it, or the crystal unstable. The crystal itself has a lower form, into which the defect lets it relax. With the atom put back, the supercell of 72 atoms relaxes to 286 meV per atom under the crystal, or 20.58 eV in all. There N has moved furthest, by 0.64 Å, and to within 0.1 Å the space group is P-1. With a vacancy of N2 at 2.20 Å, a check fails. Of the 6 atoms over 4.9 Å away, it moves 1 by more than the 0.5 Å that is allowed. The largest such move is N's 0.60 Å, so the supercell may be too small for it, or the crystal unstable. The crystal itself has a lower form, into which the defect lets it relax. With the atom put back, the supercell of 72 atoms relaxes to 341 meV per atom under the crystal, or 24.55 eV in all. There N has moved furthest, by 0.70 Å, and to within 0.1 Å the space group is P1. The electrons or holes that it frees crowd the bands of so small a supercell, which can make its energy far too high. That bears on no value, but does on any figure above for that site or pair."]}, "run_times": {"this_property": ["Choice of a supercell: 2 s on 16 vCPUs (AMD EPYC).", "r²SCAN single point, 23 runs: from 20 s (8 atoms, 1,944 k-points) to 5.5 min (72 atoms, 6×6×6 k-mesh) on 16 vCPUs, summing to 48 min.", "r²SCAN single point, 4 runs (72 atoms, 6×6×6 k-mesh): 4 to 7 s each on one H100 GPU, summing to 22 s.", "r²SCAN single point, 2 runs (72 atoms, 3×3×3 k-mesh, spin-polarised): 51 to 64 s each on 4 vCPUs.", "r²SCAN relaxation in a fixed cell, 9 runs (3×3×3 k-mesh): from 40 s (71 atoms, 13 steps) to 7.2 min (71 atoms, 30 steps) on 16 vCPUs, summing to 24 min.", "r²SCAN relaxation in a fixed cell, 4 runs (72 atoms, 3×3×3 k-mesh): from 6 s (20 steps) to 9 s (24 steps) on one H100 GPU, summing to 29 s.", "r²SCAN relaxation in a fixed cell, 3 runs (72 atoms, 3×3×3 k-mesh): from 70 s (9 steps) to 1.9 min (14 steps) on 4 vCPUs, summing to 4.5 min.", "Together these used 20 vCPU-hours and 52 s of an H100.", "Its runs, timed or not, include those on the perfect crystal, but not any shared ones behind its elements' energies and its competing phases."]}}